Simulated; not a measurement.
{"property": "XPS core-level shifts at a defect", "host": "zinc-blende GaAs", "formula": "GaAs", "space_group": "F-43m", "defect": "Zr on a site of Ga", "symbol": "Zr_Ga(+1)", "charge": 1, "series": ["Core-level shifts of the host's atoms around a guest on a site of Ga in zinc-blende GaAs"], "method": "Every value is calculated by DFT, and not measured, in the plane-wave PAW program VASP 6.6.1. The cell has 216 sites, on a lattice from r²SCAN in our DFT code, with one mean-value k-point, a cutoff of 410 eV, a finer grid for the density than usual and the PAW files As_GW, Ga_GW and Zr_sv. The Ga that gets a hole has Ga_d_GW instead, whose d shell is in the valence, both with the hole and without, but not in the relaxation or the table of atoms. The start is the lowest state of this charge in an earlier search of many sites, shapes and spins, in r²SCAN and HSE06. Its relaxation is in the meta-GGA r²SCAN, as a closed shell. That state's bonds, charges and core levels are used to choose at most three atoms, within 5.5 Å of the defect. On that structure, r²SCAN, the screened hybrid HSE06 and the GGA PBEsol give each one's binding energy as the difference of two total energies (ΔSCF), without and with a whole core hole. Its electron leaves the cell, the valence electrons relax, and the atoms and the other core electrons are held. The hole has no spin, and there is no spin–orbit coupling. Such an energy holds a constant of the PAW file, so only its shift is given, from a reference in the same supercell. Our own code aligns each cell with the perfect one by its far atoms' core levels, and takes out the potential of a charged defect's images, as Kumagai and Oba's point charges (Phys. Rev. B 89, 195205) in the crystal's calculated static permittivity. Bader charges are from critic2, with the smooth valence density summed in the whole density's basins, so they can differ from all-electron ones. The warm-ups start from neutral atoms' density, which in a charged cell draws a harmless warning from VASP's mixer (BRMIX).", "definitions": "A positive shift is to a higher binding energy. It's that between two peaks of one sample, with one Fermi level, in the limit of few defects. A defect that moves the Fermi level also moves all the peaks together, which isn't counted. A charged defect's own potential is counted, with no screening by free carriers or by a nearby defect of the other sign. The initial-state part is from the Kohn–Sham core level in the ground state, and the screening part is the rest, which is negative where the electrons screen the hole better than at the reference. The final state is the one that an SCF with a closed shell reached, and there are no satellites, widths or intensities. Few atoms lie beside a dilute defect, so a shift doesn't show that its peak could be seen. A small v is a vacancy.", "lab_check": "This method missed its lab check, whose mark was a mean miss of 25%. On 36 shifts of a host's atom with one or two known bonds changed, r²SCAN's mean miss was 0.63 eV, or 56% of the measured shifts' mean size (59% in HSE06 and 52% in PBEsol). Of the 34 that were measured at 0.3 eV or more, it gave 33 the right sign and 1 almost no shift, but it gave the smaller shift of Si–H in silicon the wrong sign. All are lines of O, C, Si, Ge or As, so no metal's line was checked, and none was measured at a lone defect in a bulk crystal. They are of the same bond at a surface, at an interface or in a film, where its strain, screening and charge differ. Our shift was too large in 13 of the 14 where our defect was charged (mostly O–H), and too small in 15 of the 22 where it was neutral. On 6 shifts between two forms of a guest, mostly in heavily doped or implanted samples, r²SCAN's mean miss was 2.55 eV (89%), with every sign right. Most of that miss is from two shifts in SiO₂ between forms of opposite charge, which it made about 2.5 times too large.", "known_error": "In our tests in r²SCAN, a cell about twice as large moved 35 shifts at 16 charged defects by a mean 0.02 eV (1.5% of their mean size) and at most 0.08, and 12 shifts at 6 neutral ones by a mean 0.04 eV (6%) and at most 0.15, at a deep defect in silicon. A cutoff of 600 eV with harder PAW files for the light elements moved 20 shifts by a mean 0.01 eV (0.7%). Like atoms' core levels in the perfect cells differ by up to 0.04 eV, and mostly by under 0.01, so a shift of under 0.1 eV means little. Searching 47 defects again, with three times the random moves, found a state that was over 0.1 eV lower at 5 of their 154 stable charges (3%), all in oxides.", "notes": ["Zr's own line isn't given, as this defect is the reference for Zr's other forms in this crystal.", "With one k-point, atoms that should be alike beside a deep defect in silicon can differ in their places and shifts, and the most shifted of them is the one given. This host's narrow gap probably gives it the same error.", "This PAW file for As freezes the shallow 3d shell that holds the hole, which can put its shifts off, above all beside O or F. "], "lines": [{"line": "As 3d", "atom": "As5", "which": "the As whose bonds the defect changes most, or one of several such, which is on or near a site of its own, 2.6 Å from the nearest part of the defect", "neighbours_in_r²SCAN": "3 Ga at 2.48 Å and 1 Zr at 2.60 Å", "Bader_charge_in_r²SCAN_e": -0.91, "against": "the line of As in the perfect crystal", "shift_eV": {"r²SCAN": 0.09, "HSE06": 0.11, "PBEsol": 0.07}, "agreement_between_methods": "The three methods don't settle the sign, as at least one is within 0.1 eV of zero. They span 0.04 eV.", "parts_in_r²SCAN_eV": {"initial_state": 0.05, "screening": 0.04}, "alignment_and_images_included_in_r²SCAN_eV": 0.19, "reference_sites_in_r²SCAN": [{"neighbours": "4 Ga at 2.45 Å", "Bader_charge_e": -0.67}]}, {"line": "Ga 2p", "atom": "Ga8", "which": "of the Ga at and around the defect, the one with the largest initial-state shift, which is on or near a site of its own, 4.1 Å from the nearest part of the defect", "neighbours_in_r²SCAN": "4 As at 2.44 to 2.48 Å", "Bader_charge_in_r²SCAN_e": 0.67, "against": "the line of Ga in the perfect crystal", "shift_eV": {"r²SCAN": 0.27, "HSE06": 0.28, "PBEsol": 0.25}, "agreement_between_methods": "The three methods agree on the sign. They span 0.03 eV, or 11% of their mean size.", "parts_in_r²SCAN_eV": {"initial_state": 0.28, "screening": -0.01}, "alignment_and_images_included_in_r²SCAN_eV": 0.19, "reference_sites_in_r²SCAN": [{"neighbours": "4 As at 2.45 Å", "Bader_charge_e": 0.67}]}, {"line": "As 3d", "atom": "As18", "which": "of the As at and around the defect, the one with the largest initial-state shift, which is on or near a site of its own, 4.7 Å from the nearest part of the defect", "neighbours_in_r²SCAN": "4 Ga at 2.45 to 2.46 Å", "Bader_charge_in_r²SCAN_e": -0.66, "against": "the line of As in the perfect crystal", "shift_eV": {"r²SCAN": 0.22, "HSE06": 0.22, "PBEsol": 0.2}, "agreement_between_methods": "The three methods agree on the sign. They span 0.02 eV, or 9% of their mean size.", "parts_in_r²SCAN_eV": {"initial_state": 0.22, "screening": 0.0}, "alignment_and_images_included_in_r²SCAN_eV": 0.19, "reference_sites_in_r²SCAN": [{"neighbours": "4 Ga at 2.45 Å", "Bader_charge_e": -0.67}]}], "structure_in_r²SCAN": {"shape": "One Zr lies on a 4-fold site of Ga, with 4 As at 2.59 to 2.60 Å.", "largest_force_eV_per_Å": 0.02, "triplet_above_the_closed_shell_at_this_structure_and_k_point_eV": 1.19, "nearest_and_most_shifted_atoms": {"columns": "atom, x, y and z (Å from the defect's middle), Bader charge (e), and initial-state shift (eV; As 3d and Ga 2p) from its own site in the perfect crystal, or for one of the defect's own atoms from its reference. The initial-state shifts of Ga are rough here, with the d shell frozen, which has moved them by up to 0.6 eV, or more than their size", "rows": ["Zr1 0.000 0.000 0.000 +1.73 –", "As2 -1.514 -1.488 1.487 -0.91 +0.06", "As3 1.490 1.514 1.486 -0.91 +0.06", "As4 1.489 -1.486 -1.514 -0.91 +0.06", "As5 -1.497 1.498 -1.500 -0.91 +0.05", "Ga6 2.872 -0.009 2.866 +0.67 +0.29", "Ga7 0.010 -2.870 2.868 +0.67 +0.29", "Ga8 2.871 -2.869 0.007 +0.67 +0.29", "Ga9 -2.890 0.035 2.869 +0.67 +0.28", "Ga10 -0.031 2.892 2.868 +0.67 +0.28", "Ga11 -0.031 -2.869 -2.891 +0.67 +0.28", "Ga12 -2.891 -2.870 -0.035 +0.67 +0.28", "Ga13 2.872 2.891 -0.035 +0.67 +0.28", "Ga14 2.872 0.033 -2.892 +0.67 +0.28", "Ga15 -2.886 2.887 0.008 +0.67 +0.28", "Ga16 0.011 2.886 -2.889 +0.67 +0.28", "Ga17 -2.885 -0.010 -2.890 +0.67 +0.28", "As18 4.255 1.429 -1.431 -0.66 +0.22"]}, "primitive_cell_Å": ["2.8340 -2.8341 0.0000", "-2.8340 0.0000 -2.8340", "2.8340 2.8341 0.0000"], "supercell_matrix": [[3, 6, 3], [3, 0, 3], [3, 0, -3]], "nearest_image_Å": 17}, "run_times": ["r²SCAN relaxation in VASP, with core levels and a triplet's single point (216 atoms): 893 s on 16 vCPUs (AMD EPYC).", "r²SCAN relaxation of the perfect cell in VASP, with core levels (216 atoms): 655 s on 16 vCPUs (AMD EPYC).", "r²SCAN single point in VASP, and its Bader charges in critic2, 2 runs (216 atoms): 856 to 976 s each on 16 vCPUs (AMD EPYC).", "r²SCAN single points without a core hole and with each, in VASP, from a semilocal warm-up, 4 runs (216 atoms): 730 to 1,400 s each on 16 vCPUs (AMD EPYC, Intel Xeon).", "HSE06 single point without a core hole, in VASP, from a semilocal warm-up, 4 runs (216 atoms): 1,531 to 2,767 s each on 16 vCPUs (AMD EPYC, Intel Xeon).", "HSE06 single point with a core hole, in VASP, from a semilocal warm-up, 5 runs (216 atoms): 1,613 to 2,720 s each on 16 vCPUs (AMD EPYC, Intel Xeon).", "PBEsol single points without a core hole and with each, in VASP, from a semilocal warm-up, 4 runs (216 atoms): 391 to 860 s each on 16 vCPUs (AMD EPYC).", "PBEsol single point without a core hole, in VASP, from a semilocal warm-up (216 atoms): 140 s on 16 vCPUs (Intel Xeon)."]}